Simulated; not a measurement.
{"series": "CdI₂-type CaCl₂ on one layer, parallel, on a common lattice", "what_changes": "the lower layer", "about": "These values are gathered from the members' own records, and the series may have further members that aren't given here. A pair of members is compared in the methods that have both. The methods disagree on it if two put it in opposite orders, each by more than any stated margin, and it's otherwise too close to tell if one is within that margin. Signs are counted likewise. A percentage is null where the mean size is within the margin. Agreement between methods doesn't show that they're right.", "quantities": [{"quantity": "the barrier to sliding out of the lower hollow, in meV per cell"}, {"quantity": "the binding energy, in meV/Å²"}, {"quantity": "the spacing in the lower hollow, in Å", "methods_and_checks": ["Plane-wave PAW DFT in VASP, for free-standing layers with static nuclei, each in its method's own structure. Any values in HSE06 or the RPA are instead single points on the r²SCAN+rVV10 structures. Each layer's type of structure is assumed, and it may never have been made in that form. r²SCAN+rVV10's steps are 10% off measured ones in bilayers and 20% in thicker stacks, for BN and dichalcogenides. It puts MoS₂'s above those of WS₂, MoSe₂ and WSe₂, where the one study of all four puts it lowest. Barriers, binding energies and gaps weren't checked against measurements, and the one wall's width that was is 51% too large. "], "members": [{"member": "CdI₂-type CaCl₂", "r²SCAN+rVV10": 2.895, "LDA": 2.731}, {"member": "InSe", "r²SCAN+rVV10": 3.056, "LDA": 2.843}], "agreement": {"margin": 0.005, "all methods": {"on_each_member's_sign": {"agree": 2, "disagree": 0}, "on_each_pair's_order": {"agree": 1, "disagree": 0}}, "LDA against r²SCAN+rVV10": {"on_each_member's_sign": {"agree": 2, "disagree": 0}, "on_each_pair's_order": {"agree": 1, "disagree": 0}, "mean_difference": -0.189, "mean_absolute_difference_as_percent_of_the_mean_size": 6.3, "mean_absolute_difference_in_changes_between_members_as_percent_of_their_mean_size": 30.4}}}, {"quantity": "the gap in the hollow that is lower in r²SCAN+rVV10, in eV", "methods_and_checks": ["Plane-wave PAW DFT in VASP, for free-standing layers with static nuclei, each in its method's own structure. Any values in HSE06 or the RPA are instead single points on the r²SCAN+rVV10 structures. Each layer's type of structure is assumed, and it may never have been made in that form. r²SCAN+rVV10's steps are 10% off measured ones in bilayers and 20% in thicker stacks, for BN and dichalcogenides. It puts MoS₂'s above those of WS₂, MoSe₂ and WSe₂, where the one study of all four puts it lowest. Barriers, binding energies and gaps weren't checked against measurements, and the one wall's width that was is 51% too large. "], "members": [{"member": "CdI₂-type CaCl₂", "r²SCAN+rVV10": 6.077, "LDA": 5.171, "HSE06": 7.081}, {"member": "InSe", "r²SCAN+rVV10": 1.959, "LDA": 1.654, "HSE06": 2.33}], "agreement": {"margin": 0.02, "all methods": {"on_each_member's_sign": {"agree": 2, "disagree": 0}, "on_each_pair's_order": {"agree": 1, "disagree": 0}}, "LDA against r²SCAN+rVV10": {"on_each_member's_sign": {"agree": 2, "disagree": 0}, "on_each_pair's_order": {"agree": 1, "disagree": 0}, "mean_difference": -0.605, "mean_absolute_difference_as_percent_of_the_mean_size": 15.1, "mean_absolute_difference_in_changes_between_members_as_percent_of_their_mean_size": 14.6}, "HSE06 against r²SCAN+rVV10": {"on_each_member's_sign": {"agree": 2, "disagree": 0}, "on_each_pair's_order": {"agree": 1, "disagree": 0}, "mean_difference": 0.688, "mean_absolute_difference_as_percent_of_the_mean_size": 17.1, "mean_absolute_difference_in_changes_between_members_as_percent_of_their_mean_size": 15.4}}}]}